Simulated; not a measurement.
{"formula": "LaSeF", "space_group": "P-6m2", "property": "band gap under pressure", "method": {"name": "r²SCAN, from cells of slightly less and more volume with the shape and atoms relaxed, at 0 K", "program": "dft", "known_error": "In our tests of r²SCAN on nine mostly stiff crystals without moments, the gap's dE/d ln V was on average 1.0 eV from the measured one and its dE/dP 7 meV per GPa, though a soft crystal's error per GPa can be many times that."}, "notes": ["The remaining notes are on the crystal's structure and ground state.", "The gap in r²SCAN is typically 20 to 30% too narrow, by our tests."], "caution": "The crystal's structure or ground state is in some doubt; see the notes after the results.", "values": {"gap_slope_with_pressure_meV_per_GPa": -14.9, "gap_slope_with_log_volume_eV": 1.26, "least_direct_gap_slope_with_log_volume_eV": 1.26, "hydrostatic_bulk_modulus_GPa": 84.0}, "structure": {"cell": {"a": 4.199, "c": 4.206}, "sites": [["La", "1a", 0, 0, 0], ["Se", "1d", "1/3", "2/3", 0.5], ["F", "1e", "2/3", "1/3", 0]], "relaxed_in": "r²SCAN", "starting_structure": "a calculated one from the Alexandria database"}, "ground_state": {"method": "r²SCAN", "program": "dft", "energy_above_hull_meV_per_atom": 16, "band_gap_eV": 1.73, "magnetic_order": "none"}, "notes_on_the_results": {"notes": ["With 2% less and more volume (steps of 0.02 in ln V), and the shape and atoms relaxed, the pressure changes by +1.75 and −1.61 GPa, which is a bulk modulus of 84.0 GPa. Each 1% of volume changes a by 0.27% and c by 0.46%.", "The r²SCAN gap changes by −27 meV when squeezed and by +23 meV when stretched, so dE/d ln V is 1.26 eV and dE/dP is −14.9 meV per GPa.", "The gap stays direct, so the least direct gap has nearly the same slope.", "The remaining notes are on the crystal's structure and ground state.", "The crystal lies 16 meV per atom above another structure of this formula, one from the Materials Project in space group P6_3/mmc."]}, "run_times": {"this_property": ["r²SCAN relaxation in a fixed cell, 5 runs (3 atoms, 9×9×9 k-mesh, 1 step): 7 to 8 s each on 4 vCPUs (AMD EPYC), summing to 36 s.", "r²SCAN single point with band energies, 3 runs (3 atoms, 6×6×6 k-mesh, bands at 56 k-points): 4 to 6 s each on 4 vCPUs (AMD EPYC), summing to 15 s.", "Together these used 3.4 vCPU-minutes."]}}